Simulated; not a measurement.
{"material": "amorphous Hf₀.₈Be₀.₂O₁.₈ on Si", "family": "amorphous insulators on silicon, germanium and other cubic channels", "design": {"channel": "Si", "host": "Hf", "guest": "Be", "share": 0.2, "nitrogen": 0}, "what": "one cell of amorphous Hf₀.₈Be₀.₂O₁.₈", "formula": "Be7Hf28O63", "method": "Quenched from the melt with the learned potential PET-MAD, which also gave the vibrations, and relaxed with its cell in r²SCAN (our DFT code). The gap with vibrations is from one snapshot, so its difference from the gap at rest is noisy. A gap is at Γ. It passes over one filled level for every 20 anions, and up to as many empty ones that are spread over fewer than ten atoms. The optical permittivity is from r²SCAN in VASP.", "check_against_measurements": {"summary": "This method failed its check, against internal photoemission from one group on 12 channels and photoemission from seven groups on silicon. Between channels, a change in the insulator's conduction edge over the channel's valence edge was 0.68 eV off (root mean square), where 0.5 was allowed and predicting no change gives 0.70. A change of insulator was 0.69 eV off for electrons, against 0.64, and 0.87 for holes, against 0.92. Without silica, both were about twice as far off as predicting no change. Against internal photoemission, the conduction edges of insulators other than silica lay 0.5 eV too low on silicon, on average, and 0.5 eV too high on germanium. Barriers for holes were 0.7 eV too high on average, and Al₂O₃'s and HfO₂'s on silicon 0.9 to 2.3 eV too high. Nine of the alloy channels weren't compared, SiGe among them. The channel's gap, which the barrier for electrons subtracts, is unchecked, as are the density, the permittivity and the bonds.", "properties": {}}, "caveats": ["By our own rule, a cell is partly crystallised if its cations' strongest Bragg peak is over half a perfect crystal's. Glassy ones have 0.15 to 0.4 of it, and some lie between.", "The hybrid's gaps of these glasses can miss those of real films by about 2 eV either way. Silica's is 9.9 eV against a measured 8.9 (Afanas'ev and Stesmans, 2000)."], "quench_ps": 14.4, "partly_crystallised": false, "density_g_cm3": 8.33, "optical_permittivity_zz": 3.914, "gap_ev": {"r2scan": 4.705, "hse06": 5.809, "dielectric_dependent_pbe0": 6.624, "dielectric_dependent_pbe0_with_vibrations": 6.176}, "cations": {"Be": {"anions_around": 3.714, "median_bond_angstrom": 1.605}, "Hf": {"anions_around": 6.5, "median_bond_angstrom": 2.101}}, "largest_force_left_ev_angstrom": 0.058, "structure_from_learned_potential": {"lattice_angstrom": [[10.659, 0.0, 0.0], [0.0, 10.659, 0.0], [0.0, 0.0, 10.659]], "sites_fractional": [["Be", 0.4397, 0.8922, 0.0202], ["O", 0.4259, 0.6575, 0.4296], ["O", 0.8228, 0.8447, 0.204], ["O", 0.0366, 0.085, 0.6757], ["Hf", 0.6755, 0.9414, 0.8186], ["Hf", 0.3197, 0.2844, 0.0791], ["Hf", 0.7451, 0.4245, 0.6422], ["Hf", 0.8816, 1.0, 0.1043], ["O", 0.6295, 0.6707, 0.2592], ["O", 0.3415, 0.9701, 0.0906], ["O", 0.1682, 0.0278, 0.4289], ["Hf", 0.2044, 0.6418, 0.6832], ["O", 0.8496, 0.676, 0.9592], ["O", 0.1167, 0.5129, 0.3468], ["O", 0.2118, 0.7712, 0.5553], ["Hf", 0.0906, 0.1514, 0.3111], ["Hf", 0.4799, 0.5635, 0.5859], ["O", 0.3278, 0.6603, 0.2186], ["Be", 0.3163, 0.0315, 0.4419], ["Hf", 0.7506, 0.5587, 0.3494], ["O", 0.7313, 0.9141, 0.9977], ["O", 0.2847, 0.4979, 0.5736], ["O", 0.699, 0.3398, 0.8948], ["O", 0.7224, 0.2559, 0.5493], ["Hf", 0.5654, 0.0286, 0.4838], ["Be", 0.7652, 0.687, 0.8198], ["O", 0.9666, 0.8832, 0.5241], ["O", 0.6465, 0.1411, 0.3454], ["Hf", 0.1455, 0.9363, 0.6096], ["Be", 0.0925, 0.199, 0.7511], ["Be", 0.8302, 0.5368, 0.0427], ["O", 0.2971, 0.1568, 0.9444], ["O", 0.0548, 0.7777, 0.738], ["O", 0.2009, 0.4344, 0.0836], ["Hf", 0.3955, 0.0475, 0.7716], ["Hf", 0.4741, 0.7833, 0.2935], ["O", 0.7953, 0.8143, 0.7377], ["Hf", 0.0305, 0.4719, 0.1745], ["O", 0.4864, 0.1779, 0.1573], ["O", 0.6212, 0.8703, 0.3996], ["Hf", 0.6991, 0.7414, 0.0855], ["O", 0.56, 0.9905, 0.6699], ["O", 0.4199, 0.1679, 0.4492], ["O", 0.8168, 0.5814, 0.725], ["O", 0.4064, 0.9659, 0.3349], ["Hf", 0.2573, 0.6286, 0.0389], ["Hf", 0.5694, 0.4985, 0.9111], ["O", 0.8909, 0.0618, 0.3017], ["O", 0.7923, 0.0902, 0.8035], ["O", 0.4213, 0.6143, 0.9475], ["O", 0.1653, 0.6042, 0.8656], ["O", 0.5255, 0.8185, 0.1115], ["Hf", 0.0525, 0.3961, 0.51], ["O", 0.6237, 0.6959, 0.8654], ["Hf", 0.81, 0.2456, 0.3672], ["Hf", 0.178, 0.0066, 0.9854], ["O", 0.9663, 0.2152, 0.479], ["O", 0.4627, 0.8746, 0.876], ["O", 0.8367, 0.7058, 0.4406], ["O", 0.865, 0.4352, 0.466], ["O", 0.0694, 0.641, 0.0929], ["O", 0.5707, 0.4591, 0.7216], ["O", 0.2191, 0.976, 0.7956], ["O", 0.6822, 0.5443, 0.0488], ["O", 0.3937, 0.4018, 0.2326], ["Hf", 0.8241, 0.8939, 0.3945], ["O", 0.6553, 0.5492, 0.5187], ["Hf", 0.609, 0.2117, 0.0058], ["Be", 0.4705, 0.7272, 0.8439], ["O", 0.2626, 0.1648, 0.2188], ["Hf", 0.3079, 0.5201, 0.3509], ["O", 0.4028, 0.2229, 0.7129], ["Hf", 0.8867, 0.2719, 0.9113], ["O", 0.9904, 0.9215, 0.9676], ["O", 0.4036, 0.6759, 0.715], ["O", 0.9699, 0.3037, 0.2548], ["Hf", 0.9164, 0.715, 0.6172], ["O", 0.0423, 0.5651, 0.6038], ["O", 0.2054, 0.8085, 0.9923], ["Hf", 0.32, 0.2946, 0.57], ["O", 0.7943, 0.1674, 0.0566], ["O", 0.0528, 0.1918, 0.8929], ["O", 0.1944, 0.3002, 0.4168], ["O", 0.8906, 0.3143, 0.7197], ["O", 0.5525, 0.0879, 0.8938], ["O", 0.8626, 0.5614, 0.1971], ["O", 0.3338, 1.0, 0.5874], ["Be", 0.3714, 0.0558, 0.2044], ["O", 0.0635, 0.0641, 0.1369], ["O", 0.4745, 0.3531, 0.9877], ["Hf", 0.0313, 0.741, 0.9297], ["O", 0.924, 0.4258, 0.0094], ["O", 0.1478, 0.3038, 0.6596], ["Hf", 0.8621, 0.1336, 0.635], ["O", 0.4516, 0.4046, 0.4654], ["O", 0.7586, 0.0166, 0.5265], ["Hf", 0.5152, 0.2841, 0.3231], ["O", 0.681, 0.3776, 0.2993]]}, "structure_after_r2scan": {"lattice_angstrom": [[10.762, -0.035, 0.071], [-0.035, 10.608, -0.044], [0.071, -0.044, 10.596]], "sites_fractional": [["Be", 0.4437, 0.893, 0.0204], ["O", 0.4275, 0.6549, 0.4301], ["O", 0.8232, 0.8446, 0.202], ["O", 0.0358, 0.0857, 0.6776], ["Hf", 0.672, 0.9384, 0.8177], ["Hf", 0.3213, 0.2862, 0.0804], ["Hf", 0.7433, 0.4229, 0.6424], ["Hf", 0.8814, 0.0007, 0.1026], ["O", 0.6299, 0.6692, 0.2586], ["O", 0.3446, 0.971, 0.0881], ["O", 0.1702, 0.0301, 0.4293], ["Hf", 0.2049, 0.643, 0.682], ["O", 0.85, 0.6773, 0.9584], ["O", 0.1156, 0.5143, 0.3477], ["O", 0.2113, 0.7728, 0.5541], ["Hf", 0.0918, 0.1514, 0.3115], ["Hf", 0.4801, 0.5612, 0.5862], ["O", 0.327, 0.6594, 0.2198], ["Be", 0.3178, 0.0328, 0.4405], ["Hf", 0.7498, 0.5586, 0.3491], ["O", 0.7296, 0.9166, 0.9976], ["O", 0.2843, 0.4978, 0.5733], ["O", 0.699, 0.3392, 0.8926], ["O", 0.7235, 0.2539, 0.549], ["Hf", 0.5647, 0.0279, 0.482], ["Be", 0.7665, 0.687, 0.8195], ["O", 0.9668, 0.8852, 0.5231], ["O", 0.6458, 0.1403, 0.3451], ["Hf", 0.1456, 0.9387, 0.61], ["Be", 0.0902, 0.2017, 0.7522], ["Be", 0.8317, 0.5388, 0.0442], ["O", 0.2955, 0.1578, 0.9447], ["O", 0.0545, 0.7776, 0.7383], ["O", 0.2026, 0.4354, 0.0857], ["Hf", 0.3953, 0.0492, 0.7717], ["Hf", 0.4743, 0.7809, 0.2937], ["O", 0.7944, 0.8137, 0.7363], ["Hf", 0.0304, 0.473, 0.1753], ["O", 0.4867, 0.1769, 0.1586], ["O", 0.6209, 0.8695, 0.3978], ["Hf", 0.699, 0.7423, 0.085], ["O", 0.5586, 0.9903, 0.6692], ["O", 0.419, 0.1672, 0.4467], ["O", 0.817, 0.5803, 0.7241], ["O", 0.4065, 0.9642, 0.3337], ["Hf", 0.2571, 0.6302, 0.0393], ["Hf", 0.5703, 0.4977, 0.9127], ["O", 0.8894, 0.0616, 0.3005], ["O", 0.7891, 0.0883, 0.8022], ["O", 0.4213, 0.6128, 0.9481], ["O", 0.1663, 0.6052, 0.8656], ["O", 0.5259, 0.8176, 0.1115], ["Hf", 0.0498, 0.396, 0.5107], ["O", 0.625, 0.6962, 0.8666], ["Hf", 0.8105, 0.244, 0.3657], ["Hf", 0.1797, 0.0054, 0.9883], ["O", 0.9656, 0.2137, 0.4777], ["O", 0.4644, 0.8728, 0.8756], ["O", 0.8346, 0.7057, 0.4428], ["O", 0.8642, 0.4351, 0.4652], ["O", 0.0697, 0.6414, 0.0936], ["O", 0.5704, 0.4593, 0.7228], ["O", 0.2199, 0.9752, 0.7963], ["O", 0.6848, 0.5431, 0.0487], ["O", 0.3947, 0.4008, 0.2354], ["Hf", 0.8239, 0.893, 0.3948], ["O", 0.6538, 0.5464, 0.518], ["Hf", 0.6105, 0.2113, 0.0064], ["Be", 0.4701, 0.7246, 0.8444], ["O", 0.2629, 0.1639, 0.2172], ["Hf", 0.3055, 0.5193, 0.3529], ["O", 0.4002, 0.2253, 0.713], ["Hf", 0.886, 0.2748, 0.9103], ["O", 0.9915, 0.9214, 0.9667], ["O", 0.4028, 0.6759, 0.7156], ["O", 0.9727, 0.3035, 0.2546], ["Hf", 0.918, 0.7157, 0.617], ["O", 0.0428, 0.5658, 0.6034], ["O", 0.2042, 0.8093, 0.9951], ["Hf", 0.3169, 0.2925, 0.5693], ["O", 0.7947, 0.1688, 0.0568], ["O", 0.0498, 0.1967, 0.8939], ["O", 0.1941, 0.303, 0.4152], ["O", 0.8902, 0.3139, 0.7176], ["O", 0.5506, 0.0881, 0.8949], ["O", 0.8641, 0.5623, 0.1974], ["O", 0.3325, 0.0038, 0.5871], ["Be", 0.3733, 0.0565, 0.2031], ["O", 0.0633, 0.0615, 0.1386], ["O", 0.4774, 0.3518, 0.9909], ["Hf", 0.0319, 0.7403, 0.9311], ["O", 0.9247, 0.4284, 0.0085], ["O", 0.1459, 0.3049, 0.6595], ["Hf", 0.8628, 0.131, 0.6344], ["O", 0.4517, 0.4021, 0.4682], ["O", 0.7567, 0.0163, 0.5251], ["Hf", 0.5172, 0.285, 0.3237], ["O", 0.6831, 0.3763, 0.2979]]}, "run_times": ["r²SCAN and HSE06 on the channel's crystal in our DFT code (8 atoms): 26 s on 16 vCPUs (Intel Xeon).", "melt, quench and vibrations of the glass with PET-MAD, 6 runs (98 atoms): 2,570 to 3,251 s each on 4 vCPUs (AMD EPYC).", "r²SCAN relaxation of the glass in our DFT code, 6 runs (98 atoms): 114 to 414 s each on 16 vCPUs (AMD EPYC, Intel Xeon).", "levels of the glass in our DFT code, once with HSE06 and twice with dielectric-dependent PBE0, 6 runs (98 atoms): 385 to 1,327 s each on 16 vCPUs (AMD EPYC, Intel Xeon).", "melt and quench of the insulator on the channel with PET-MAD, 10 runs (216 atoms): 940 to 1,894 s each on 16 vCPUs (AMD EPYC).", "r²SCAN relaxation of the stack in our DFT code, 10 runs (216 atoms): 102 to 387 s each on 16 vCPUs (AMD EPYC, Intel Xeon)."]}